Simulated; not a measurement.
{"formula": "RuSi2", "space_group": "Cmce", "property": "quasiparticle band gap", "method": {"name": "G₀W₀ from r²SCAN with the DFT code's correction for the incomplete basis, without phonons or spin–orbit coupling, but for the values that name the coupling", "program": "The DFT code, with the basis correction from", "known_error": "In our tests on 13 compounds of Ru, Pd, Os, Ir or Pt, G₀W₀ from r²SCAN with the basis correction and the self-energy's diagonal alone missed 8 measured band gaps by 0.1 eV on average (by 13% in the median) and by 0.3 at worst, and was too wide in 5 and too narrow in 3. It lay from 0.12 eV below to 0.54 eV above the 5 measured optical gaps, which excitons can lower, and differed from them by 10% in the median. Spin–orbit coupling was included in those tests."}, "notes": ["For the gap with spin–orbit coupling, each band edge is moved as the coupling moves it in r²SCAN.", "Coordinates of k are in the reciprocal axes of the conventional cell."], "caution": "Some of these results are doubtful; see the notes after them.", "values": {"band_gap_eV": 0.91, "gap_type": "indirect, but nearly direct", "valence_top_at": "zone-boundary point k = (1, 0, 0)", "conduction_bottom_at": "Γ", "least_direct_gap_eV": 0.94, "least_direct_gap_at": "zone-boundary point k = (1, 0, 0)", "numerical_error_eV": 0.26, "quasiparticle_weight_at_valence_top": 0.79, "quasiparticle_weight_at_conduction_bottom": 0.78, "gap_between_the_same_states_in_r²SCAN_eV": 0.87, "gap_between_the_same_states_with_bare_exchange_eV": null, "band_gap_with_spin_orbit_eV": 0.91, "least_direct_gap_with_spin_orbit_eV": 0.95}, "structure": {"cell": {"a": 10.136, "b": 8.071, "c": 8.172}, "sites": [["Ru", "8d", 0.2148, 0, 0], ["Ru", "8f", 0, 0.1887, 0.1829], ["Si", "16g", 0.1269, 0.0508, 0.7248], ["Si", "16g", 0.1277, 0.2227, 0.4441]], "relaxed_in": "r²SCAN", "starting_structure": "a calculated one from the Materials Project"}, "ground_state": {"method": "r²SCAN", "program": "dft", "energy_above_hull_meV_per_atom": 0, "band_gap_eV": 0.78, "magnetic_order": "none"}, "notes_on_the_results": {"notes": ["Other k-points, in another valley or along a flat band, lie so near an edge in energy that whether the gap is direct is too close to tell. Taken at face value, the conduction band is 0.03 eV higher at the zone-boundary point k = (1, 0, 0) than at Γ.", "In r²SCAN the conduction-band bottom is at the zone-boundary point k = (1, 0, 0), where G₀W₀'s band is too near its own bottom to tell which is lower.", "On 45 k-points, with the screening and the empty bands cut off at 100 eV, G₀W₀'s gap is an unconverged 1.13 eV between the final edge states. Extrapolating the mesh, from 16 and 45 points, changes that by 0.00 eV. The DFT code's own correction for the incomplete basis, taken from two further runs on that finer mesh, one without it and one with it and with the program's own choice of bands and screening cutoff, changes it by −0.22 eV. An edge lies between the mesh's points, where the correction is interpolated. The numerical error is about ±0.26 eV, mostly from the basis. The basis's share of that error isn't measured for this crystal, but is taken as 40% of the correction, and at least 0.25 eV.", "An edge lies at a k-point that only the coarser mesh has, so the gap with bare exchange isn't given.", "The compact d levels of Ru converge very slowly with the basis in GW, so where they form a band edge, the gap rests on the DFT code's correction for that basis, and may be off by a few tenths of an eV. Its accuracy isn't established for Ru, where the error may be larger.", "Spin–orbit coupling changes r²SCAN's gap by under 0.02 eV.", "As is usual, this G₀W₀ takes only the self-energy's diagonal, and linearises the quasiparticle equation. The weights Z are from the runs without the basis correction.", "The DFT code gives the quasiparticle levels and their correction for the basis, and our own scripts extrapolate them in k-points and interpolate them onto a denser mesh of k-points."]}, "run_times": {"this_property": ["G₀W₀@r²SCAN quasiparticle energies with their ground state (24 atoms, 16 k-points, 855 bands, 100 eV screening cutoff): 25 s on 16 vCPUs (AMD EPYC).", "G₀W₀@r²SCAN quasiparticle energies with their ground state (24 atoms, 45 k-points, 855 bands, 100 eV screening cutoff): 28 s on 60 vCPUs (Intel Xeon).", "r²SCAN single point with band energies (24 atoms, 60 k-points, bands at 15 k-points): 8 s on 16 vCPUs (AMD EPYC).", "G₀W₀@r²SCAN quasiparticle energies without the basis correction, with their ground state (24 atoms, 45 k-points, 855 bands, 100 eV screening cutoff): 6.7 min on 4 vCPUs (Intel Xeon).", "G₀W₀@r²SCAN quasiparticle energies with the basis correction, with their ground state (24 atoms, 45 k-points, 543 bands, 100 eV screening cutoff): 7.0 min on 4 vCPUs (Intel Xeon).", "r²SCAN+SOC single point with band energies (24 atoms, 48 k-points, with a search for the band edges over many further k-points): 39 s on 16 vCPUs (AMD EPYC).", "Together these used 1.7 vCPU-hours."]}}